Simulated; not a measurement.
{"formula": "Li2CuHfO4", "space_group": "I-4m2", "property": "relaxed structure and formation energy", "method": {"name": "r²SCAN", "program": "dft", "known_error": "On oxides and halides in our tests, it missed measured formation enthalpies by 0.07 eV per atom and volumes by 1% on average. Its competing phases and elements may have used any of our builds. Put on one zero, their energies agreed within 0.13 meV per atom in nine of ten, but about one magnetic run in fifty ended in another state."}, "notes": ["A learned potential took the relaxation's first steps, and DFT finished it. No distortion of lower symmetry was looked for, except any that an order of spins or orbitals brings, so the crystal may be unstable against one.", "The values with spin–orbit coupling rest on a further run, with no atom moved and the spins started along c. All the others leave it out.", "The hull is built from a list of measured and predicted phases of these elements, in the same method. Most of those were relaxed by a learned potential and then loosely by DFT, which in a few left the potential's cell as it was.", "In our tests the cohesive energies of 22 transition metals missed by 0.4 eV per atom on average, and a compound carries its elements' errors in proportion.", "A label such as Li1 counts that element's sites, in the structure's order.", "The formation energy is relative to bcc Li, fcc Cu, hcp Hf and O₂ molecules.", "Our list of phases has no other structure of this formula, so none was compared.", "Its gap is called direct or indirect in the zone of the magnetic cell, which is twice as large as the crystal's primitive cell and folds its bands.", "r²SCAN can choose the wrong magnetic order, or give one to a crystal that really has none."], "caution": "Some of these results are doubtful; see the notes after them.", "structure": {"cell": {"a": 4.109, "c": 9.209}, "sites": [["Li", "2a", 0, 0, 0], ["Li", "2c", 0, 0.5, 0.25], ["Cu", "2b", 0, 0, 0.5], ["Hf", "2d", 0, 0.5, 0.75], ["O", "4e", 0, 0, 0.2436], ["O", "4f", 0, 0.5, 0.5202]], "relaxed_in": "r²SCAN", "before_relaxation": {"source": "a calculated one from the Alexandria database", "space_group": "I-4m2", "cell": {"a": 4.164, "c": 9.115}, "sites": [["Li", "2a", 0, 0, 0], ["Li", "2c", 0, 0.5, 0.25], ["Cu", "2b", 0, 0, 0.5], ["Hf", "2d", 0, 0.5, 0.75], ["O", "4e", 0, 0, 0.246], ["O", "4f", 0, 0.5, 0.5185]]}}, "values": {"formation_energy_eV_per_atom": -2.386, "energy_above_hull_meV_per_atom": 62, "cohesive_energy_eV_per_atom": 5.48, "band_gap_eV": 0.6, "gap_is_direct": false, "least_direct_gap_eV": 0.62, "density_g_per_cm3": 6.83, "volume_Å3_per_atom": 9.72, "magnetic_order": "antiferromagnetic", "kind_of_order_is_decided_in_this_method": true, "net_moment_μB_per_formula_unit": 0.0, "formation_energy_with_spin_orbit_eV_per_atom": -2.385, "band_gap_with_spin_orbit_eV": 0.59, "dimensions_of_bonding": 3, "is_polar": false, "nearest_neighbours_Å": {"Cu–O": 2.06, "Hf–O": 2.06, "Li–O": 2.06}, "neighbours": {"Li1": "6 O (4 at 2.06 and 2 at 2.24 Å) [LiO₆ octahedron, angles 85 to 95°]", "Li2": "6 O (4 at 2.06 and 2 at 2.49 Å) [LiO₆ octahedron, uneven bonds]", "Cu": "6 O (4 at 2.06 and 2 at 2.36 Å) [CuO₆ octahedron, uneven bonds, angles 85 to 95°]", "Hf": "6 O (4 at 2.06 and 2 at 2.12 Å) [HfO₆ octahedron]", "O1": "3 Li (2 at 2.06 and 1 at 2.24 Å), 2 Hf at 2.06 Å and 1 Cu at 2.36 Å", "O2": "3 Li (2 at 2.06 and 1 at 2.49 Å), 2 Cu at 2.06 Å and 1 Hf at 2.12 Å"}, "shortest_distances_of_other_pairs_Å": {"Li–Cu": 2.91, "Li–Hf": 2.91, "Li–Li": 3.09, "Cu–Hf": 3.09}, "lowest_mixture_of_other_formulas": [{"formula": "Li2HfO3", "space_group": "C2/c", "share_of_atoms": 0.75, "formation_energy_eV_per_atom": -3.007, "structure_is_from": "the Materials Project"}, {"formula": "CuO", "space_group": "C2/c", "share_of_atoms": 0.25, "formation_energy_eV_per_atom": -0.771, "structure_is_from": "the Materials Project"}], "energy_above_that_mixture_meV_per_atom": 62}, "notes_on_the_results": {"notes": ["Through its 6 O, Li1 shares edges with 4 Li, 4 Cu and 4 Hf, and corners with 4 Li (Li–O–Li 170°) and 2 Cu. Through its 6 O, Li2 shares edges with 4 Li, 4 Cu and 4 Hf, and corners with 4 Li (Li–O–Li 177°) and 2 Hf. Through its 6 O, Cu shares edges with 8 Li and 4 Hf, and corners with 2 Li and 4 Cu (Cu–O–Cu 170°). Through its 6 O, Hf shares edges with 8 Li and 4 Cu, and corners with 2 Li and 4 Hf (Hf–O–Hf 177°).", "Without a U, the gap in r²SCAN of a compound with moments on an open d shell can be several times too narrow."]}, "run_times": {"relaxation_and_ground_state": ["The learned potential PET-MAD, first guess at the structure, which DFT may not use (8 atoms): 12 s on 4 vCPUs (AMD EPYC).", "r²SCAN single point, 9 runs: from 11 s (8 atoms, 128 k-points, spin-polarised) to 45 s (8 atoms, 1,152 k-points, spin-polarised) on 4 vCPUs (Intel Xeon), summing to 3.5 min.", "r²SCAN single point, 7 runs (spin-polarised): from 8 s (16 atoms, 256 k-points, light settings) to 51 s (32 atoms, 128 k-points) on 16 vCPUs, summing to 3.0 min.", "r²SCAN relaxation, 3 runs (spin-polarised): from 11 s (8 atoms, 512 k-points, 5 steps) to 53 s (32 atoms, 64 k-points, 6 steps) on 16 vCPUs (Intel Xeon), summing to 90 s.", "r²SCAN single point with band energies, 3 runs (16 atoms, 240 k-points, spin-polarised): from 9 s (bands at 8 k-points) to 36 s (bands at 156 k-points) on 16 vCPUs, summing to 70 s.", "r²SCAN single point with band energies (16 atoms, 72 k-points, bands at 14 k-points, spin-polarised): 34 s on 4 vCPUs (Intel Xeon).", "r²SCAN+SOC single point with band energies (16 atoms, 72 k-points, bands at 14 k-points): 18 s on 16 vCPUs (Intel Xeon).", "Together these used 1.9 vCPU-hours."]}}